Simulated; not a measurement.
{"formula": "Sc13Hf2", "space_group": "P-1", "property": "magnetic ground state among collinear orders", "method": {"name": "r²SCAN", "program": "dft", "known_error": "On metals with no moment on V to Ni or in an f shell in our tests, it told rightly whether a magnet has a net moment or is an antiferromagnet in 4 of 7, gave moments to 7 of 18 that have no magnetic order, and made weak magnets' moments several times too large. Its competing phases and elements may have used any of our builds. Put on one zero, their energies agreed within 0.13 meV per atom in nine of ten, but about one magnetic run in fifty ended in another state."}, "notes": ["The moments are spins alone, and a site's is that within a sphere whose radius is about 0.4 of its atom's shortest bond.", "A label such as Sc2 counts that element's sites, in the structure's order.", "The values with spin–orbit coupling rest on a further run, with no atom moved and the spins started along c. All the others leave it out."], "caution": "Some of these results are doubtful; see the notes after them.", "structure": {"cell": {"a": 6.01, "b": 8.165, "c": 8.187, "alpha": 65.73, "beta": 81.79, "gamma": 81.61}, "sites": [["Sc", "1a", 0, 0, 0], ["Sc", "2i", 0.0873, 0.7835, 0.4252], ["Sc", "2i", 0.1892, 0.211, 0.1924], ["Sc", "2i", 0.2837, 0.6228, 0.988], ["Sc", "2i", 0.3215, 0.9441, 0.6461], ["Sc", "2i", 0.3905, 0.4062, 0.4028], ["Sc", "2i", 0.4796, 0.1728, 0.8339], ["Hf", "2i", 0.1065, 0.4485, 0.7498]], "relaxed_in": "r²SCAN", "starting_structure": "a calculated one from the Alexandria database"}, "values": {"magnetic_order": "antiferromagnetic", "kind_of_order_is_decided_in_this_method": false, "net_moment_μB_per_formula_unit": 0.0, "site_moments_μB": {"Sc2": [0.14, -0.14, 0.11, -0.11], "Sc3": [0.1, -0.1, 0.04, -0.04], "Sc4": [0.15, -0.15, 0.08, -0.08], "Sc5": [0.18, -0.18, 0.14, -0.14], "Sc6": [0.07, -0.07], "Sc7": [0.11, -0.11, 0.0], "Hf": [0.15, -0.15, 0.12, -0.12]}, "with_spin_orbit": {"sizes_of_spin_moments_μB": {"Sc": {"from": 0.0, "to": 0.18}, "Hf": 0.13}}, "without_it_on_the_same_k_points": {"sizes_of_spin_moments_μB": {"Sc": {"from": 0.0, "to": 0.18}, "Hf": 0.14}}, "list_of_orders": [{"order": "spins opposed in all of the Hf–Sc4 pairs at 2.89 Å and half of the Sc5–Sc5 pairs at 2.90 Å (0.2 μB on only 1/7 of the Sc and 0.1 μB on Hf)", "energy_meV_per_magnetic_atom": -1.9}, {"order": "spins opposed in all of the Sc3–Sc3 pairs at 4.90 Å and all at 5.24 Å (0.1 μB on Hf)", "energy_meV_per_magnetic_atom": -0.5}, {"order": "parallel spins (0.2 μB on only 1/7 of the Sc and no moment on Hf)", "energy_meV_per_magnetic_atom": 0}]}, "ground_state": {"method": "r²SCAN", "program": "dft", "energy_above_hull_meV_per_atom": 87}, "notes_on_the_results": {"notes": ["By their coarse meshes of k-points, the list's energies can be several meV off.", "The magnetic order is undecided, since the lowest states are too close to rank with confidence. One of them has a net moment of 2.0 μB per formula unit, and the values are for another. Spins are opposed in all of the Hf–Sc7 pairs at 2.87 Å and in all of the Hf–Sc4 pairs at 2.90 Å. DFT often gives a metal weak moments that the real one lacks, so this one's may not be real.", "This is the lowest state found from ten collinear starts. The list's distances and energies, per magnetic atom, are from rougher runs with fewer k-points, on the structure relaxed from parallel spins. The order that ends lowest has all of Hf–Sc4 at 2.89 Å, half of Sc5–Sc5 at 2.90 Å and all of Sc3–Sc4 at 3.17 Å opposed. With the two compared states relaxed and with the full k-points, this state lies 3.0 meV per magnetic atom below parallel spins. The list leaves out further states, from +0.7 up. The atoms that count as magnetic here are 54% of the Sc and all of the Hf.", "In its magnetic order, a distortion shifts atoms by up to 0.03 Å, which is averaged out in the structure that is given."]}}